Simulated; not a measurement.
{"material": "amorphous Ge₂₈Se₇₂", "nominal_atomic_percent": {"Ge": 28.0, "Se": 72.0}, "how_its_cells_were_made": "A learned potential (a NEP) cooled 6 melts of about 100 atoms (starting temperature 1200 K) at 0.7 K/ps, under 0.3 GPa, and another, PET-MAD, annealed them. VASP, in r²SCAN+rVV10 without spin, then relaxed each glass's atoms and volume at 0 K. The melts were cooled under a load, which was chosen to bring six trial glasses near their measured densities. So fast a quench leaves more disorder than a real glass has, and the composition may really crystallise or unmix.", "cell": "Number 4 of 6. One cell's values scatter about the glass's.", "atoms_in_the_cell": {"Ge": 28, "Se": 72}, "structure": {"method": "A learned potential's quench, last relaxed in r²SCAN+rVV10 by our DFT code.", "cubic_cell_side_angstrom": 14.603, "positions_angstrom": {"Ge": [[4.6, 8.1, 6.66], [11.18, 4.14, 2.12], [13.3, 6.36, 4.06], [6.69, 1.95, 6.24], [9.13, 14.02, 5.18], [6.33, 10.72, 8.4], [2.86, 9.11, 14.05], [3.67, 3.52, 14.45], [2.53, 0.87, 1.92], [2.11, 6.61, 4.69], [6.41, 8.96, 11.89], [12.31, 0.81, 10.54], [8.64, 4.74, 4.57], [2.24, 11.93, 1.5], [10.93, 4.5, 10.46], [6.95, 13.9, 14.01], [3.21, 1.56, 6.96], [12.95, 7.7, 10.79], [11.89, 2.71, 13.34], [13.83, 10.98, 9.29], [9.98, 7.81, 5.88], [1.27, 13.67, 8.36], [0.05, 7.82, 13.92], [6.22, 5.35, 12.75], [6.23, 12.45, 11.53], [9.58, 10.77, 6.64], [13.47, 12.47, 1.92], [8.22, 14.02, 2.21]], "Se": [[14.33, 6.29, 12.14], [0.69, 12.56, 10.37], [10.97, 4.84, 12.81], [5.97, 3.25, 8.1], [3.87, 3.84, 7.17], [5.15, 10.4, 6.4], [10.75, 9.05, 7.77], [12.64, 7.92, 0.66], [5.63, 6.6, 5.15], [3.9, 10.23, 1.24], [5.81, 4.45, 0.3], [4.07, 9.33, 11.94], [14.02, 11.29, 6.91], [0.8, 9.99, 13.3], [3.14, 3.83, 12.16], [13.9, 5.28, 6.1], [6.77, 0.94, 1.09], [4.85, 12.02, 9.66], [13.77, 13.04, 14.24], [4.91, 0.48, 5.65], [1.52, 13.14, 14.16], [8.77, 5.88, 6.66], [7.49, 3.6, 11.72], [14.16, 2.86, 12.65], [8.57, 4.53, 9.86], [13.79, 14.38, 3.34], [7.5, 14.44, 11.72], [10.9, 12.54, 5.78], [8.22, 12.04, 8.13], [14.44, 0.73, 11.65], [3.42, 1.19, 14.31], [1.27, 1.07, 5.68], [4.08, 6.86, 3.41], [0.15, 1.3, 1.87], [0.5, 7.75, 3.44], [3.03, 0.5, 9.07], [1.28, 4.41, 5.16], [11.71, 10.02, 0.09], [6.94, 8.49, 9.43], [7.55, 7.32, 13.1], [6.86, 3.21, 4.23], [10.02, 0.49, 3.28], [0.09, 8.81, 9.63], [8.48, 9.45, 5.01], [11.41, 9.16, 11.69], [3.51, 2.68, 3.14], [2.26, 4.09, 1.7], [11.46, 11.24, 2.14], [8.23, 6.37, 2.89], [11.46, 7.84, 4.02], [8.69, 0.91, 6.99], [0.48, 10.87, 2.59], [12.23, 2.86, 9.32], [1.7, 11.82, 6.9], [10.75, 0.92, 12.32], [11.33, 2.09, 0.95], [8.64, 12.55, 0.4], [7.91, 10.78, 11.88], [9.35, 5.3, 1.1], [14.25, 0.46, 7.32], [3.41, 13.48, 2.86], [2.14, 7.0, 0.22], [7.26, 12.98, 4.15], [10.8, 3.83, 4.42], [2.29, 7.82, 6.74], [11.94, 6.24, 9.17], [4.97, 12.66, 13.49], [11.78, 13.77, 8.97], [5.02, 7.26, 8.83], [4.11, 5.93, 11.82], [11.7, 11.5, 10.22], [13.38, 4.98, 2.1]]}}, "density": {"method": "The volume that VASP's r²SCAN+rVV10 gave after the learned potential's quench.", "known_error": "It was about 4% under the measured density in 32 chalcogenide glasses and films.", "g_per_cm3": 4.12}, "thermal_conductivity": {"method": "Calculated by the harmonic theory of Allen and Feldman, in r²SCAN+rVV10 without spin, by our plane-wave PAW DFT code. That relaxed the cell's atoms again at its volume, to 0.003 eV/Å, and found its force constants by perturbation theory, at 300 eV and Γ. They were interpolated to 4×4×4 wavevectors, with the long-ranged forces of the Born charges. A mode's diffusivity sums its couplings to the others by the heat flux, and we gave that sum's delta function a Gaussian's standard deviation of 0.4 meV, which is four spacings of the lower half of the modes. The modes have Bose–Einstein statistics, and the structure is frozen at every temperature. Anharmonicity, the long free paths of sound waves, any electrons' heat and a film's interfaces are left out.", "known_error": "It usually reads low, and it failed its check on changes. For about 35 chalcogenide glasses and films at room temperature, it gave a median of about 0.75 of the measured value, and 0.6 to 1.15 for eight in ten. Most bulk selenides read about 0.7, as did Ge₂Sb₂Te₅, the best-measured film, while one laboratory's films and two Te-rich glasses mostly read high. It followed the changes among bulk Ge–Ga–Se glasses, but among like tellurides it did worse than assuming none. Other temperatures are unchecked, and many such glasses soften or crystallise below 600 K.", "at_300_k_w_per_m_k": 0.148, "along_x_y_and_z_at_300_k_w_per_m_k": [0.135, 0.18, 0.13], "by_temperature_w_per_m_k": {"100 K": 0.129, "150 K": 0.139, "200 K": 0.144, "250 K": 0.147, "300 K": 0.148, "400 K": 0.15, "500 K": 0.151, "600 K": 0.151}}, "dielectric_response": {"method": "Perturbation theory in r²SCAN+rVV10 by our DFT code, on one shifted k-point, with the ions' part from the harmonic modes at Γ. One soft mode can dominate that part in a cell.", "known_error": "These weren't checked against measurements, and defect levels in a quenched cell's gap can inflate them. In 99 chalcogenide cells the electronic constant was a median 6% above that of a method in VASP, and the static one 9%. In this cell, the program warned that the k-points may be too few for this response.", "electronic_dielectric_constant": 6.18, "static_dielectric_constant": 8.89, "mean_born_charges_e": {"Ge": 2.33, "Se": -0.91}}, "run_times": ["r²SCAN+rVV10 relaxation, perturbation theory with a field and Allen–Feldman sums in our DFT code (100 atoms): 1,079 s on 16 vCPUs (AMD EPYC)."]}